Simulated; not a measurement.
{"formula": "Hf3O3N2", "space_group": "Cm", "property": "point defect", "of": {"defect": "interstitial N"}, "method": {"name": "r²SCAN supercell at one k-point, searched from several starting structures in PBEsol, corrected for its size, and set against HSE06's band edges", "program": "VASP 6.6.1, with our DFT code for the band edges and the permittivity, and pydefect 0.10.1 for the correction"}, "notes": ["Charges from +5 to −3 were calculated, in a supercell of 80 atoms whose images lie 10.6 Å apart. There, at one mean-value k-point, away from Γ, VASP relaxed 44 defect structures with PBEsol, and then, with r²SCAN, the best at each charge that the defect held. A relaxation stops, often at its first step in the second functional, once it is predicted to gain under 4 meV more in the first or 8 meV in the second, and that gain is counted. One that runs out of steps may have up to 50 meV left. The size correction (after Kumagai and Oba) uses a static permittivity of 13 to 22 by axis.", "The remaining notes are on the crystal's structure and ground state.", "The gap in r²SCAN is typically 20 to 30% too narrow, by our tests."], "caution": "Some of these results are doubtful; see the notes after them.", "structure": {"cell": {"a": 10.568, "b": 3.988, "c": 10.609, "beta": 90.64}, "sites": [["Hf", "2a", 0, 0, 0], ["Hf", "2a", 0.0063, 0, 0.3844], ["Hf", "2a", 0.055, 0, 0.6908], ["Hf", "2a", 0.6798, 0, 0.1912], ["Hf", "2a", 0.7188, 0, 0.4992], ["Hf", "2a", 0.7263, 0, 0.8844], ["O", "2a", 0.1095, 0, 0.1823], ["O", "2a", 0.5532, 0, 0.0202], ["O", "2a", 0.6149, 0, 0.6883], ["O", "2a", 0.8179, 0, 0.3276], ["O", "2a", 0.9054, 0, 0.8198], ["O", "2a", 0.9073, 0, 0.5551], ["N", "2a", 0.1588, 0, 0.8652], ["N", "2a", 0.1623, 0, 0.5205], ["N", "2a", 0.5637, 0, 0.3606], ["N", "2a", 0.8168, 0, 0.0552]], "relaxed_in": "r²SCAN", "starting_structure": "a calculated one from the Alexandria database"}, "values": {"host_band_gap_eV": 4.55, "stable_charges": [5, 3, 1, 0, -3], "further_charges_may_be_stable": true, "transition_levels": [{"charges": "+5/+3", "above_valence_band_eV": 0.85, "below_conduction_band_eV": 3.69}, {"charges": "+3/+1", "above_valence_band_eV": 1.16, "below_conduction_band_eV": 3.39}, {"charges": "+1/0", "above_valence_band_eV": 1.49, "below_conduction_band_eV": 3.06}, {"charges": "0/-3", "above_valence_band_eV": 2.84, "below_conduction_band_eV": 1.7}], "formation_energy_with_fermi_level_at_valence_band_top_eV": {"+5": -2.97, "+4": -2.0, "+3": -1.25, "+2": 0.12, "+1": 1.06, "0": 2.55, "-1": 5.43, "-2": 9.17, "-3": 11.07}, "formation_energy_with_fermi_level_in_mid_gap_eV": 2.55, "growth_for_these_energies": {"favours_the_defect": "most", "chemical_potentials_from_elements_at_0_K_eV": {"N": -1.03}, "in_equilibrium_with": ["the phases into which the crystal would decompose, in its place", "N₂ gas at 1000 K and 1 bar"]}, "opposite_growth": {"chemical_potentials_from_elements_at_0_K_eV": {"N": -1.79}, "in_equilibrium_with": ["the phases into which the crystal would decompose, in its place", "solid HfO₂ from the Materials Project", "solid Hf₂ON₂ from the Materials Project", "solid HfN from OQMD"], "adds_to_formation_energy_eV": 0.76}, "unpaired_electrons": {"+5": 0, "+3": 0, "+1": 0, "0": 1, "-3": 0}, "capture_of_a_carrier": {"charge_before": -1, "captures": "hole", "zero_phonon_line_eV": 2.89, "relaxation_energy_eV": 1.93, "mean_phonon_energy_meV": null, "huang_rhys_factor": null, "classical_barrier_to_nonradiative_capture_eV": null, "emission_peak_if_radiative_eV": 0.95, "emission_width_at_300_K_eV": 0.81}}, "ground_state": {"method": "r²SCAN", "program": "our DFT code", "energy_above_hull_meV_per_atom": 58, "magnetic_order": "none"}, "notes_on_the_results": {"notes": ["Aligned by the mean electrostatic potential, HSE06's valence-band top lies 0.50 eV below r²SCAN's, and its conduction-band bottom 0.33 eV above r²SCAN's, whose gap is 3.72 eV with the supercell's settings. These values leave out spin–orbit coupling, which narrows the ground state's gap by 0.02 eV. Unless it is said below, a deep level stays put while those edges move, so its depth changes by that edge's shift.", "The level (+5/+3) takes more than one electron at once (negative U), and there the charge +4 lies 0.11 eV higher. The level (+3/+1) takes more than one electron at once (negative U), and there the charge +2 lies 0.22 eV higher. The level (0/−3) takes more than one electron at once (negative U), and there the charge −1 lies 0.04 eV higher and −2 lies 0.94 eV higher.", "At a charge of −3, it has 2 Hf at 1.97 Å. At a charge of 0, with one unpaired electron and 73% of the atoms' spin on two N, it has 1 N at 1.39 Å, and one N atom has moved 0.7 Å away from it. At a charge of +1, it has 1 N at 1.27 Å. At a charge of +3, it has 2 N at 1.31 Å, and 2 N atoms have moved 0.8 to 0.9 Å towards it. At a charge of +5, it has 2 N at 1.18 Å, and 2 N atoms have moved 0.8 Å towards it.", "At a charge of −1 it or the atoms near it can rearrange, but the best such structure that was found misses being stable by 0.04 eV where it comes nearest: it has 1 N at 1.42 Å.", "These energies put the crystal 39 meV per atom above its competing phases of other formulas, so it is taken as level with them, which narrows the chemical potentials' range or fixes them. From its element at 0 K, whatever else that would form, it costs 1.03 eV less.", "At a charge of −1 the defect can capture a hole from the valence-band top, which frees 2.89 eV. The atoms then rearrange, by 15.2 amu^½ Å in mass-weighted distance, and give 1.93 eV to phonons, so the emission peaks at 0.95 eV. Of that relaxation, 0.25 eV is the correction for the cell's size, mostly for the ions' polarisation beyond it. The motion and its forces are only those within the cell. An atom moves by 1.5 Å or more, so that distance is too long if a like site lies nearer. By the forces that set off that motion, the phonons' mean energy is 40 meV, and so the Huang–Rhys factor is 48. That makes the band 0.65 eV wide at half its height in the cold, and 0.81 eV at 300 K. The two states' parabolas cross 0.12 eV up, which is the classical barrier to capture without light. Any error in HSE06's gap passes into these energies. This capture is at the level (0/−1), 2.89 eV above the valence-band top and 1.66 eV below the conduction-band bottom. That isn't among the levels above, since the state at a charge of −1 misses being stable by 0.04 eV where it comes nearest. In that state, it has 1 N at 1.42 Å. One pair of parabolas doesn't describe so long a move, so the phonons' energy, the Huang–Rhys factor and the barrier can't be trusted. The hole is taken from its band's edge, though by this method it first traps itself in this crystal, by perhaps 0.15 eV, which would lower the zero-phonon line by as much. In our tests in GaN, this method's emission peaks were 0.15 to 0.9 eV too low.", "At a charge of +5 the correction for the cell's size is 3.1 eV. It takes the charge as a point, and hasn't been tested here at so high a charge, so what rests on that state is less sure than usual.", "N₂ and O₂ are taken as no richer than at 1000 K and 1 bar, and all else is at 0 K. With the Fermi level less than 0.59 eV above the valence-band top, or less than 0.85 eV below the conduction-band bottom, its energy is below zero, so it would form until it had pushed the Fermi level back.", "The size correction reaches 3.1 eV, so the energy at a charge of +5 and +4 is less sure. Each charge's spin was chosen at a k-point that splits degenerate levels, and in PBEsol unless another came close there, so a higher one may be the true one. Only its likeliest places were calculated, so a lower one may have been missed. Only the nearest neighbours are listed, so longer bonds may be left out. HSE06 often makes so wide a gap too narrow, by a few tenths of an eV or, in the widest, by over 2 eV, so levels may lie further from one edge or both than is given, and one just inside the true gap may be missed. The edges' error also passes into the formation energies of charged states, and of those with a shallow or localised carrier.", "The remaining notes are on the crystal's structure and ground state.", "The crystal lies 58 meV per atom above another structure of this formula, one from our own calculations in space group Cmc2_1."], "on_the_method": {"known_error": "This sort of defect wasn't checked systematically, but donors' levels deeper than 0.1 eV were 0.4 eV from measured ones on average, and anion vacancies' 0.6 eV; formation energies were 0.5 eV off for Schottky and Frenkel pairs, nearly all in halides, and a like calculation of neutral oxygen vacancies was 0.8 eV off."}}, "run_times": {"this_property": ["Our DFT code, r²SCAN single point (16 atoms, 48 k-points): 26 s on 4 vCPUs (Intel Xeon).", "Our DFT code, HSE06 single point with band energies (16 atoms, 24 k-points, bands at 5 k-points): 3.0 min on 16 vCPUs (Intel Xeon).", "Our DFT code, r²SCAN single point with band energies (16 atoms, 96 k-points, bands at 4 k-points): 47 s on 4 vCPUs (Intel Xeon).", "Our DFT code, r²SCAN DFPT Γ-point phonons, permittivity and Born charges with their ground state (16 atoms, 48 k-points, further k-points of its own for the field's response): 94 s on 16 vCPUs (Intel Xeon).", "pydefect, finite-size charge corrections, 55 runs: 2 to 4 s each on 4 vCPUs, summing to 2.2 min.", "Its runs, timed or not, include those on the perfect crystal, and any on an element, but not those behind its hull of competing phases."]}}